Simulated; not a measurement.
{"formula": "BaB6", "space_group": "Pm-3m", "property": "relaxed structure and ground state", "method": {"name": "AM05", "program": "VASP 6.6.1", "in_general": "The crystal is relaxed with density functional theory in VASP, a plane-wave PAW code, using AM05, a GGA functional, with spin. DFT starts from a learned potential's guess (PET-MAD or PET-OMat) where that lies near the starting structure, and from the starting structure too where the guess goes far. A few collinear magnetic orders are tried wherever a moment survives, and the relaxation keeps the starting symmetry unless such an order lowers it. All this is at 0 K, for perfectly ordered crystals, without zero-point energy, spin–orbit coupling, a Hubbard U or long-range dispersion forces. VASP gives the energies, forces and stresses, and our own optimiser moves the atoms and the cell, with the stress corrected for the finite cutoff."}, "values": {"volume_Å3_per_atom": 10.91, "density_g_per_cm3": 4.4, "formation_energy_eV_per_atom": -0.421, "band_gap_eV": 0.0, "magnetic_order": "none"}, "structure": {"cell": {"a": 4.242}, "sites": [["Ba", "1a", 0, 0, 0], ["B", "6f", 0.2046, 0.5, 0.5]], "relaxed_in": "AM05", "starting_structure": "a measured one from the Crystallography Open Database", "before_relaxation": {"space_group": "Pm-3m", "cell": {"a": 4.268}, "sites": [["Ba", "1a", 0, 0, 0], ["B", "6f", 0.207, 0.5, 0.5]]}}, "measured": ["Measured at an unlisted temperature: a = 4.268 Å (Comptes Rendus Hebdomadaires des Seances de l'Academie des Sciences 234, 2621, 1952; COD 1009052). The relaxed volume is 1.8% smaller. In the measured cell, the relaxed fractional coordinates put every atom within 0.01 Å of its measured place."], "notes_on_the_results": {"notes": ["Relaxed BaB₆: space group Pm-3m, 7 atoms in the primitive cell, 10.91 Å³ per atom, 4.40 g/cm³", "Neighbours: Ba has 24 B at 3.12 Å. B has 5 B (1 at 1.74 and 4 at 1.77 Å) and 4 Ba at 3.12 Å.", "Formation energy: −0.421 eV per atom, from bcc Ba (space group Im-3m) and α-rhombohedral B (space group R-3m).", "Magnetism: no moments survive from a start with parallel spins.", "Band gap (AM05): none, as the valence and conduction bands overlap, by at least 0.05 eV. The density of states at the Fermi level, averaged over about 0.1 eV, is 0.03 per eV per atom."]}, "run_times": {"this_calculation": ["VASP, AM05 single point, 2 runs (7 atoms): 9 s (54 k-points, spin-polarised, light settings) and 16 s (256 k-points) on 16 vCPUs.", "The learned potential PET-OMat, finite-difference Hessian to precondition DFT's relaxation, 2 runs (7 atoms): 9 s each on 4 vCPUs.", "VASP, AM05 relaxation, 2 runs (7 atoms, 3 steps): 20 s (128 k-points) and 20 s (256 k-points) on 16 vCPUs (Intel Xeon).", "VASP, AM05 single point with band energies (7 atoms, 256 k-points, bands at 324 k-points): 31 s on 16 vCPUs (Intel Xeon).", "Together these used 27 vCPU-minutes."]}}